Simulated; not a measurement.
{"formula": "HfTiCo2Ir2Al2", "space_group": "P-4m2", "property": "relaxed structure and formation energy", "method": {"name": "r²SCAN", "program": "dft", "known_error": "On magnetic metals in our tests, it missed measured formation enthalpies by 0.08 eV per atom and volumes by 2% on average. Its competing phases and elements may have used any of our builds. Put on one zero, their energies agreed within 0.13 meV per atom in nine of ten, but about one magnetic run in fifty ended in another state."}, "notes": ["A learned potential took the relaxation's first steps, and DFT finished it. No distortion of lower symmetry was looked for, except any that an order of spins or orbitals brings, so the crystal may be unstable against one.", "The values with spin–orbit coupling rest on a further run, with no atom moved and the spins started along c. All the others leave it out.", "The hull is built from a list of measured and predicted phases of these elements, in the same method. Most of those were relaxed by a learned potential and then loosely by DFT, which in a few left the potential's cell as it was.", "In our tests the cohesive energies of 22 transition metals missed by 0.4 eV per atom on average, and a compound carries its elements' errors in proportion.", "The states at the Fermi level are averaged over about 0.1 eV.", "A label such as Al1 counts that element's sites, in the structure's order.", "Our list of phases has no other structure of this formula, so none was compared.", "r²SCAN puts the magnetic metals Cr, Fe and Co too low in energy beside many of their compounds, so one that has been made can seem unstable, most of all where that element is among its competing phases. In our tests, the formation energies of CoSb, Co₂P, Zr₂Co, HfCo₂, FeGe, FeSi and Cr₃Si lay about 0.1 to 0.2 eV per atom above measured ones, but those of Pt's alloys with Cr or Fe (CrPt₃, FePt, FePt₃ and Fe₃Pt) lay about as far below.", "r²SCAN can give a metal moments that are too large, or that the real one lacks, and can choose the wrong order."], "structure": {"cell": {"a": 4.3, "c": 6.122}, "sites": [["Hf", "1a", 0, 0, 0], ["Ti", "1c", 0.5, 0.5, 0.5], ["Co", "2g", 0, 0.5, 0.2601], ["Ir", "2g", 0, 0.5, 0.7403], ["Al", "1b", 0.5, 0.5, 0], ["Al", "1d", 0, 0, 0.5]], "relaxed_in": "r²SCAN", "before_relaxation": {"source": "a calculated one from the Open Quantum Materials Database", "space_group": "P-4m2", "cell": {"a": 4.304, "c": 6.124}, "sites": [["Hf", "1a", 0, 0, 0], ["Ti", "1c", 0.5, 0.5, 0.5], ["Co", "2g", 0, 0.5, 0.2597], ["Ir", "2g", 0, 0.5, 0.7399], ["Al", "1b", 0.5, 0.5, 0], ["Al", "1d", 0, 0, 0.5]]}}, "values": {"formation_energy_eV_per_atom": -0.878, "energy_above_hull_meV_per_atom": 5, "cohesive_energy_eV_per_atom": 6.12, "band_gap_eV": 0.0, "states_at_fermi_level_per_eV_per_atom": 0.28, "unenhanced_sommerfeld_coefficient_mJ_per_K2_per_mol_of_atoms": 0.65, "density_g_per_cm3": 11.48, "volume_Å3_per_atom": 14.15, "magnetic_order": "antiferromagnetic", "kind_of_order_is_decided_in_this_method": true, "net_moment_μB_per_formula_unit": 0.0, "formation_energy_with_spin_orbit_eV_per_atom": -0.875, "band_gap_with_spin_orbit_eV": 0.0, "states_at_fermi_level_with_spin_orbit_per_eV_per_atom": 0.28, "dimensions_of_bonding": 3, "is_polar": false, "nearest_neighbours_Å": {"Co–Al": 2.6, "Ti–Co": 2.6, "Ir–Al": 2.61, "Ti–Ir": 2.61, "Hf–Ir": 2.67}, "neighbours": {"Hf": "4 Ir at 2.67 Å, 4 Co at 2.68 Å and 6 Al (4 at 3.04 and 2 at 3.06 Å)", "Ti": "4 Co at 2.60 Å, 4 Ir at 2.61 Å and 6 Al (4 at 3.04 and 2 at 3.06 Å)", "Co": "2 Ti at 2.60 Å, 4 Al (2 at 2.60 and 2 at 2.68 Å), 2 Hf at 2.68 Å and 5 Ir (1 at 2.94 and 4 at 3.04 Å)", "Ir": "2 Ti at 2.61 Å, 4 Al (2 at 2.61 and 2 at 2.67 Å), 2 Hf at 2.67 Å and 5 Co (1 at 2.94 and 4 at 3.04 Å)", "Al1": "4 Ir at 2.67 Å, 4 Co at 2.68 Å, 4 Hf at 3.04 Å and 2 Ti at 3.06 Å", "Al2": "4 Co at 2.60 Å, 4 Ir at 2.61 Å, 4 Ti at 3.04 Å and 2 Hf at 3.06 Å"}, "lowest_mixture_of_other_formulas": [{"formula": "HfCoIrAl", "space_group": "F-43m", "share_of_atoms": 0.5, "formation_energy_eV_per_atom": -0.865, "structure_is_from": "OQMD"}, {"formula": "TiCoIrAl", "space_group": "F-43m", "share_of_atoms": 0.5, "formation_energy_eV_per_atom": -0.901, "structure_is_from": "Alexandria"}], "energy_above_that_mixture_meV_per_atom": 5}, "notes_on_the_results": {"notes": ["The formation energy is relative to hcp Hf, ω-Ti (lower in r²SCAN than its usual form), ferromagnetic fcc Co (lower in r²SCAN than its usual form), fcc Ir and fcc Al.", "Its electrons could fill whole bands, but these overlap the next by at least 1.39 eV."]}, "run_times": {"relaxation_and_ground_state": ["The learned potential PET-OMat, first guess at the structure, which DFT may not use (8 atoms): 12 s on 4 vCPUs (AMD EPYC).", "r²SCAN single point, 9 runs: from 11 s (8 atoms, 256 k-points, light settings) to 45 s (16 atoms, 128 k-points, spin-polarised, light settings) on 4 vCPUs (AMD EPYC), summing to 4.1 min.", "r²SCAN single point, 2 runs (spin-polarised): 19 s (8 atoms, 768 k-points) and 24 s (32 atoms, 64 k-points, light settings) on 16 vCPUs (AMD EPYC).", "r²SCAN relaxation, 3 runs (8 atoms, spin-polarised): from 12 s (768 k-points, 4 steps) to 19 s (768 k-points, 5 steps) on 16 vCPUs (AMD EPYC), summing to 46 s.", "r²SCAN single point (32 atoms, 4×4×4 k-mesh, spin-polarised, light settings): 28 s on 16 vCPUs (AMD EPYC).", "r²SCAN single point with band energies (8 atoms, 768 k-points, bands at 344 k-points, spin-polarised): 32 s on 16 vCPUs (AMD EPYC).", "r²SCAN single point with density of states (8 atoms, 245 k-points, 1,960-point k-mesh for the density of states, spin-polarised): 19 s on 16 vCPUs (AMD EPYC).", "r²SCAN+SOC single point with density of states (8 atoms, 245 k-points, 1,960-point k-mesh for the density of states): 31 s on 16 vCPUs (AMD EPYC).", "Together these used 70 vCPU-minutes."]}}